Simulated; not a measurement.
{"formula": "YAlO3", "space_group": "P6_3/mmc", "property": "relaxed structure and ground state", "method": {"name": "r²SCANh", "program": "dft", "in_general": "The crystal is relaxed with density functional theory in a plane-wave PAW code, using r²SCANh, a hybrid of r²SCAN with a tenth of exact exchange, with spin. DFT starts from a learned potential's guess (PET-MAD or PET-OMat) where that lies near the starting structure, and from the starting structure too where the guess goes far. A few collinear magnetic orders are tried wherever a moment survives, and the relaxation keeps the starting symmetry unless such an order lowers it. All this is at 0 K, for perfectly ordered crystals, without zero-point energy, spin–orbit coupling, a Hubbard U or long-range dispersion forces. Here r²SCAN relaxes each crystal first and searches its magnetic orders. r²SCANh then relaxes it again on a coarser k-mesh, and its energy is corrected to the usual mesh by the change that r²SCAN shows between the two. That leaves an error of about 2 meV per atom in an insulator, and up to 20 in a metal. Where both functionals give a crystal no moments and a gap of over 0.15 eV, and r²SCAN shows that the coarser mesh displaces its structure, that is corrected in the same way.", "caveats": ["This hexagonal YAlO₃ follows an early report. A later study finds that compound to hold carbonate."]}, "structure": {"cell": {"a": 3.45, "c": 11.333}, "sites": [["Y", "2a", 0, 0, 0], ["Al", "2c", "1/3", "2/3", 0.25], ["O", "2b", 0, 0, 0.25], ["O", "4f", "1/3", "2/3", 0.0916]], "relaxed_in": "r²SCANh", "starting_structure": "a calculated one from the Materials Project", "before_relaxation": {"space_group": "P6_3/mmc", "cell": {"a": 3.489, "c": 11.484}, "sites": [["Y", "2a", 0, 0, 0], ["Al", "2c", "1/3", "2/3", 0.25], ["O", "2b", 0, 0, 0.25], ["O", "4f", "1/3", "2/3", 0.0917]]}}, "values": {"volume_Å3_per_atom": 11.68, "density_g_per_cm3": 4.66, "formation_energy_eV_per_atom": -3.55, "band_gap_eV": 5.26, "least_direct_gap_eV": 5.6, "magnetic_order": "none"}, "notes_on_the_results": {"notes": ["Relaxed YAlO₃: space group P6_3/mmc, 10 atoms in the primitive cell, 11.68 Å³ per atom, 4.66 g/cm³", "Neighbours: Y has 8 O (6 at 2.25 and 2 at 2.83 Å). Al has 5 O (2 at 1.80 and 3 at 1.99 Å) [AlO₅ trigonal bipyramid]. O1 has 3 Al at 1.99 Å and 2 Y at 2.83 Å. O2 has 1 Al at 1.80 Å and 3 Y at 2.25 Å. The shortest Y–Y distance is 3.45 Å, Al–Al 3.45 Å and Y–Al 3.46 Å.", "Formation energy: −3.550 eV per atom, from hcp Y (space group P6_3/mmc, ferromagnetic in the lowest state that our search found in r²SCANh, unlike the real metal; the moments lower it by about 75 meV per atom), fcc Al (space group Fm-3m) and O₂ molecules.", "Magnetism: no moments.", "r²SCAN had relaxed the crystal to 11.75 Å³ per atom.", "Band gap (r²SCANh): 5.26 eV, indirect, from K to Γ. The least direct gap is 5.60 eV, at Γ. On this structure r²SCAN's gap is 4.41 eV, and its least direct gap is 4.75 eV."]}, "run_times": {"this_calculation": ["The learned potential PET-MAD, first guess at the structure, which DFT may not use (10 atoms): 9 s on 4 vCPUs (Intel Xeon).", "r²SCAN single point, 4 runs (10 atoms): from 5 s (484 k-points) to 14 s (98 k-points, spin-polarised) on 4 vCPUs, summing to 39 s.", "r²SCAN relaxation (10 atoms, 98 k-points, 5 steps): 5 s on 4 vCPUs (AMD EPYC).", "r²SCANh relaxation (10 atoms, 50 k-points, 5 steps): 26 s on 16 vCPUs (Intel Xeon).", "r²SCAN single point with band energies, 2 runs (10 atoms, 98 k-points): 5 s (bands at 58 k-points) and 13 s (bands at 6 k-points) on 4 vCPUs.", "r²SCANh single point with band energies (10 atoms, 72 k-points, bands at 1 k-point): 10 s on 16 vCPUs (AMD EPYC).", "Together these used 14 vCPU-minutes."]}}